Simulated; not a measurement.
{"formula": "BaCeCu2Cl8", "space_group": "P-3", "property": "band gap", "method": {"name": "HSE06, without phonons or spin–orbit coupling, but for the values that name the coupling", "program": "dft", "known_error": "In our three tests on gaps that end in an empty f level, HSE06 without spin–orbit coupling lay 0 to 1.1 eV above the measured optical gap."}, "notes": ["The change that spin–orbit coupling makes to the gap is from HSE06 made self-consistent with it.", "The remaining notes are on the crystal's structure and ground state.", "r²SCAN binds monovalent Cu in halides too weakly against divalent Cu and the metal, by 0.3 to 0.5 eV for each Cu atom in our tests against measurement. So it makes the real CuCl, CuBr and CuI unstable, and halides with less Cu too stable."], "values": {"band_gap_eV": 1.48, "gap_type": "indirect, but nearly direct", "valence_top_at": "L", "conduction_bottom_at": "Γ", "least_direct_gap_eV": 1.5, "least_direct_gap_at": "L", "band_gap_with_spin_orbit_eV": 1.31, "conduction_bottom_with_spin_orbit_at": "M", "least_direct_gap_with_spin_orbit_eV": 1.32}, "structure": {"cell": {"a": 6.136, "c": 9.276}, "sites": [["Ba", "1a", 0, 0, 0], ["Ce", "1b", 0, 0, 0.5], ["Cu", "2d", "1/3", "2/3", 0.2326], ["Cl", "2d", "1/3", "2/3", 0.9933], ["Cl", "6g", 0.0174, 0.337, 0.6854]], "relaxed_in": "r²SCAN+rVV10", "starting_structure": "a calculated one from the Alexandria database"}, "ground_state": {"method": "r²SCAN+rVV10", "program": "dft", "energy_above_hull_meV_per_atom": 104, "band_gap_eV": 0.53, "magnetic_order": "none"}, "run_times": {"this_property": ["HSE06 single point with band energies, 2 runs (12 atoms): 1.7 min (48 k-points, bands at 2 k-points) and 1.7 min (36 k-points, bands at 3 k-points) on 16 vCPUs (Intel Xeon).", "r²SCAN+SOC single point with band energies (12 atoms, 48 k-points, with a search for the band edges over many further k-points): 9 s on 16 vCPUs (Intel Xeon).", "HSE06+SOC single point with band energies (12 atoms, 36 k-points, bands at 2 k-points): 3.0 min on 32 vCPUs (AMD EPYC).", "r²SCAN single point, 2 runs (12 atoms): 19 s (36 k-points) and 40 s (144 k-points) on 4 vCPUs (Intel Xeon).", "r²SCAN single point with band energies (12 atoms, 81 k-points, bands at 90 k-points): 11 s on 16 vCPUs (Intel Xeon).", "r²SCAN single point with band energies (12 atoms, 81 k-points, bands at 23 k-points): 30 s on 4 vCPUs (Intel Xeon).", "Together these used 2.7 vCPU-hours."]}}